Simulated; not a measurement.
{"formula": "LiCaPb", "space_group": "P-6m2", "property": "plasma frequency and Fermi velocity", "method": {"name": "r²SCAN", "program": "Our DFT code and BoltzTraP2 26.3.1", "known_error": "In our tests on 28 metals, its plasma frequencies missed the measured ones by 13% in the median and were mostly too high, most of all in the magnets Fe and FeSn, at 1.7 and 2.6 times the measured."}, "notes": ["BoltzTraP2 interpolated the bands from 1197 irreducible k-points. The sums over the Fermi surface are at 300 K, without spin–orbit coupling. The plasma frequency is Drude's, unscreened. All electrons are taken to have one mean free path λ, which isn't calculated. Correlations that make electrons heavier are left out."], "values": {"plasma_frequency_eV": 2.59, "rms_fermi_velocity_1e5_m_per_s": 4.55, "resistivity_times_mean_free_path_1e-16_ohm_m2": 35.1, "lowest_plasma_frequency_eV": 2.58, "highest_plasma_frequency_eV": 2.6, "resistivity_times_mean_free_path_along_best_axis_1e-16_ohm_m2": 33.6, "resistivity_times_mean_free_path_along_worst_axis_1e-16_ohm_m2": 38.6}, "structure": {"cell": {"a": 4.946, "c": 10.957}, "sites": [["Li", "1a", 0, 0, 0], ["Li", "2h", "1/3", "2/3", 0.3039], ["Ca", "1f", "2/3", "1/3", 0.5], ["Ca", "2i", "2/3", "1/3", 0.1662], ["Pb", "1c", "1/3", "2/3", 0], ["Pb", "2g", 0, 0, 0.3478]], "relaxed_in": "r²SCAN", "starting_structure": "a measured one from the Crystallography Open Database"}, "ground_state": {"method": "r²SCAN", "program": "our DFT code", "energy_above_hull_meV_per_atom": 0, "magnetic_order": "none"}, "repeats": [{"of": "a sum over the Fermi surface", "report": ["Fermi surface at 300 K, on the structure that our DFT code relaxed, by BoltzTraP2 on VASP's bands in r²SCAN without spin–orbit coupling.", "The plasma frequency is 2.60 eV in the ab plane and 2.58 along c, with a root mean square of 2.59. The root-mean-square velocity is 4.55 × 10⁵ m/s. On its own k-mesh and at 300 K, this sum has 0.32 states per eV and atom at the Fermi level.", "With one mean free path for all electrons, the resistivity times that path is 33.6 × 10⁻¹⁶ Ω m² in the ab plane and 38.6 along c, with a harmonic mean of 35.1.", "Each run chooses its own uniform k-mesh, which here has 23,273 points, so part of any difference from another run may be the mesh's."], "run_times": {"this_calculation": ["BoltzTraP2, band interpolation and Boltzmann transport, 5 runs (9 atoms, 7 bands): from 3 s (42 irreducible k-points) to 13 s (1,197 irreducible k-points) on 4 vCPUs (Intel Xeon), summing to 27 s."]}}], "notes_on_the_results": {"notes": ["The plasma frequency is 2.60 eV in the ab plane and 2.58 along c, with a root mean square of 2.59. On their own k-mesh, these sums have 0.32 states per eV and atom at the Fermi level.", "The resistivity times λ is 33.6 × 10⁻¹⁶ Ω m² in the ab plane and 38.6 along c, with a harmonic mean of 35.1."]}, "run_times": {"this_property": ["Our DFT code, r²SCAN single point with band energies, 2 runs (9 atoms, 256 k-points): 20 s (bands at 42 k-points) and 28 s (bands at 84 k-points) on 4 vCPUs (AMD EPYC).", "Our DFT code, r²SCAN single point with band energies, 7 runs (9 atoms, 256 k-points): from 13 s (bands at 200 k-points) to 42 s (bands at 1,197 k-points) on 16 vCPUs (AMD EPYC), summing to 2.4 min.", "BoltzTraP2, band interpolation and Boltzmann transport, 5 runs (9 atoms, 7 bands): from 3 s (42 irreducible k-points) to 15 s (1,197 irreducible k-points) on 4 vCPUs (AMD EPYC), summing to 30 s.", "Together these used 43 vCPU-minutes."]}}